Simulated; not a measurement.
{"material": "Fm-3m Ir(110) on I4/mmm KrF₂(101)", "family": "metals on semiconductors and insulators", "design": {"substrate": "KrF2", "film": "Ir", "fit": 1}, "method": "One abrupt interface between two stoichiometric slabs in vacuum, at 0 K, with the film strained to the substrate. Indices are on the axes of each space group's standard setting. Each crystal was relaxed beforehand in r²SCAN+rVV10 in VASP. The learned potential PET-MAD ranked its faces and endings, and with D3 chose the arrangement, and but for magnetic metals and some other magnets set the film's thinning and inner displacements and each slab's far face, which DFT holds as they are. r²SCAN+rVV10 in our DFT code (PAW, 480 eV, dipole correction) relaxed up to 6 Å on each side of the interface, and the same atoms of each slab alone, for up to three pairs of endings. The values are those of the pair with the highest work of separation less the cost of its two cuts, which is the potential's less what the bare slabs gain in DFT. Band edges are those of the unstrained bulk crystals in HSE06, plus any spin–orbit shift from r²SCAN in VASP, lined up by the atoms' potentials in each slab's middle, and followed to the interface along any field there.", "check_against_measurements": {"summary": "The barriers were compared with published measurements on 249 pairs, whatever face was measured and with a pair's two barriers related by its measured gap, and were 0.45 eV off for electrons and 0.53 for holes (root mean square), with the largest misses on wide gaps. Their differences between two substrates under one metal beat predicting none, though for electrons only narrowly without the gaps of over 5 eV, but those between two metals on one substrate didn't: they were 0.44 eV off against 0.38, though 70% of those measured at 0.2 eV or more had the right sign. The works were compared with those of 62 pairs, mostly from liquid drops on ceramics or glass and then raised by 28% (the median by which the solid metals' calculated surface energies exceed their liquids' measured surface tensions), and were 0.76 J/m² too high on average, most of all on nitrides, SiC and diamond, and their differences were worse than predicting none (1.04 against 0.54 J/m²). The dipole is unchecked. Where two metals' barriers were calculated to differ by 0.65 eV or more, the measured difference was typically a third of that, so a ranking of metals is the calculation's, and may not hold in real contacts. The 25 electron barriers that were calculated at 0.6 eV or less, with 1.5 eV or more for holes, were 0.5 eV too low on average. About a fifth of the library was added after this comparison: most of its magnets, ordered alloys and semimetals, every crystal of over 24 atoms, and those with Pr, Nd or a noble gas. Eleven electron barriers with those metals, seven of them Cr's, were then 0.77 eV off, or 0.43 without Cr on BN, which was 2.2 eV too low. Three more were stopped unfinished.", "properties": {"electron barrier": {"bar": "missed, with an error in a change of substrate of 0.63 eV, against a bar of 0.40 and 1.31 for predicting no change", "least_change_taken_as_resolved": "0.65 eV"}, "hole barrier": {"bar": "missed, with an error in a change of substrate of 0.80 eV, against a bar of 0.40 and 1.71 for predicting no change", "least_change_taken_as_resolved": "0.8 eV"}}, "failed": {"a barrier's change between two metals on one substrate": "an error of 0.44 eV, against a bar of 0.40 and 0.38 for predicting no change", "work of separation": "an error in a change of 1.04 J/m², against a bar of 0.45 and 0.54 for predicting no change"}}, "known_limit": "Against measurements of liquid metals on crystals with a gap, this method's works of separation did worse than predicting no change. They are those of ideal, clean faces, and can be many times the measured ones, above all on diamond, SiC and nitrides. Our DFT code often warns that a k-mesh, which is shifted off Γ, lacks the crystal's symmetry. For 107 bulk crystals with that warning, the HSE06 gaps were within 0.1 eV of VASP's. Its effect on the slabs is untested.", "warnings": ["Nothing tests how far the two crystals would react in time, or whether this interface could be grown. Other faces, endings or oxygen contents can give very different values."], "caution": "Some of these results are doubtful; see the notes after them.", "substrate": {"formula": "KrF2", "space_group": "I4/mmm", "lattice_lengths_A": [4.014, 4.014, 6.481], "face": "(101)", "cells_in_the_ending": 1, "outer_planes_before_relaxing": "F, Kr at 1.0 Å, F at 2.0 Å", "on_the_relaxed_bare_face": "each element's outermost atom lies at a depth of 0.0 Å for F and 1.0 Å for Kr", "hse06_gap_eV": 4.64, "r2scan_rvv10_gap_without_spin_orbit_coupling_eV": 3.28, "spin_orbit_coupling_included": true, "bare_ionisation_energy_eV": 10.0, "bare_electron_affinity_eV": 5.35}, "film": {"formula": "Ir", "space_group": "Fm-3m", "lattice_lengths_A": [3.833, 3.833, 3.833], "face": "(110)", "cells_in_the_ending": 1, "outer_planes_before_relaxing": "Ir, Ir at 1.4 Å, Ir at 2.7 Å", "note": "The lattice lengths are the unstrained crystal's, and the bare levels the strained film's.", "bare_work_function_eV": 5.14}, "fit": "6 cells of Ir(110) on 4 of KrF₂(101), with [001] along [10-1], in 61.2 Å² and 126 atoms; the film is strained by −0.5% and −1.3% in the plane and +0.7% along its normal", "values": {"electron_barrier_eV": 1.13, "hole_barrier_eV": 3.51, "work_of_separation_J_per_m2": 3.32, "shortest_distance_across_A": 1.91, "interface_dipole_eV": -1.35}, "standard_errors": {}, "definitions": {"electron_barrier_eV": "The substrate's conduction edge less the Fermi level.", "hole_barrier_eV": "The Fermi level less the substrate's valence edge.", "work_of_separation_J_per_m2": "The energy to part the interface into two relaxed slabs, with the film still strained.", "shortest_distance_across_A": "The shortest distance between an atom of the substrate and one of the film.", "interface_dipole_eV": "How far joining raises the film's levels against the substrate's, from where a common vacuum level puts them."}, "search": ["the learned potential PET-MAD, with D3's dispersion, relaxed 32 placings, and has a work of separation of 3.19 J/m² for this one", "KrF₂ ends, before relaxing and in one cell of its face, in F, Kr at 1.0 Å, F at 2.0 Å"], "other_endings": [], "bonding": "shortest distance across 1.91 Å (Ir–F, the film's atom first); contacts within 1.17 times their covalent radii and 0.7 Å of both atoms' shortest: Ir–F 6.5 per nm² at 1.91–1.98 Å, Ir–Kr 1.6 per nm² at 2.66 Å", "structure": {"cell_A": [[0.0, 7.624, 0.0], [-8.028, 0.0, 0.0], [0.0, 0.0, 48.0]], "symbols": "F Kr F F Kr F F Kr F F Kr F F Kr F F Kr F F Kr F F Kr F F Kr F F Kr F F Kr F F Kr F F Kr F F Kr F F Kr F F Kr F F Kr F F Kr F F Kr F F Kr F F Kr F F Kr F F Kr F F Kr F Ir Ir Ir Ir Ir Ir Ir Ir Ir Ir Ir Ir Ir Ir Ir Ir Ir Ir Ir Ir Ir Ir Ir Ir Ir Ir Ir Ir Ir Ir Ir Ir Ir Ir Ir Ir Ir Ir Ir Ir Ir Ir Ir Ir Ir Ir Ir Ir Ir Ir Ir Ir Ir Ir", "substrate_atoms": 72, "positions_from_the_learned_potential_A": [[-4.03, 5.86, 6.9], [-4.03, 4.32, 8.02], [-2.02, 6.59, 9.14], [-2.02, 4.39, 10.68], [-4.02, 6.68, 11.83], [-4.01, 5.16, 12.98], [-2.01, 6.72, 14.38], [-2.01, 5.1, 15.39], [-4.01, 7.28, 16.4], [-4.01, 5.03, 17.79], [-2.01, 7.21, 18.8], [-2.01, 5.58, 19.81], [-4.01, 7.14, 21.2], [-3.98, 5.62, 22.35], [-3.93, 4.11, 23.53], [-2.28, 5.51, 26.61], [-5.8, 3.03, 27.46], [-4.02, 5.17, 28.82], [-2.02, 2.05, 6.9], [-2.02, 0.51, 8.02], [-0.01, 2.77, 9.14], [-0.01, 0.58, 10.68], [-2.01, 2.87, 11.83], [-2.01, 1.35, 12.98], [-0.0, 2.91, 14.38], [-0.0, 1.28, 15.39], [-2.01, 3.47, 16.4], [-2.01, 1.21, 17.79], [-0.0, 3.4, 18.8], [-8.03, 1.77, 19.81], [-2.01, 3.33, 21.2], [-1.99, 1.78, 22.33], [-1.97, 0.22, 23.44], [-0.73, 2.25, 25.36], [-4.38, 7.57, 25.84], [-2.9, 1.5, 28.55], [-0.02, 5.86, 6.9], [-0.02, 4.32, 8.02], [-6.03, 6.59, 9.14], [-6.03, 4.39, 10.68], [-0.01, 6.68, 11.83], [-8.03, 5.16, 12.98], [-6.02, 6.72, 14.38], [-6.02, 5.1, 15.39], [-8.03, 7.28, 16.4], [-0.0, 5.03, 17.79], [-6.02, 7.21, 18.8], [-6.02, 5.58, 19.81], [-0.0, 7.14, 21.2], [-7.95, 5.62, 22.34], [-7.86, 4.08, 23.48], [-5.24, 5.91, 26.2], [-1.52, 3.86, 25.98], [-0.13, 4.85, 28.45], [-6.04, 2.05, 6.9], [-6.04, 0.51, 8.02], [-4.03, 2.77, 9.14], [-4.02, 0.58, 10.68], [-6.03, 2.87, 11.83], [-6.02, 1.35, 12.98], [-4.01, 2.91, 14.38], [-4.01, 1.28, 15.39], [-6.02, 3.47, 16.4], [-6.02, 1.21, 17.79], [-4.01, 3.4, 18.8], [-4.01, 1.77, 19.81], [-6.02, 3.33, 21.2], [-6.07, 1.8, 22.33], [-6.15, 0.26, 23.47], [-3.58, 1.64, 25.45], [-0.23, 0.25, 27.73], [-5.41, 0.0, 28.67], [-5.47, 4.68, 41.1], [-6.81, 6.59, 39.89], [-5.48, 4.68, 38.49], [-6.82, 6.59, 37.1], [-5.48, 4.68, 35.78], [-6.82, 6.59, 34.42], [-5.47, 4.68, 33.01], [-6.82, 6.56, 31.66], [-5.44, 4.67, 30.38], [-5.47, 0.87, 41.1], [-6.81, 2.78, 39.89], [-5.48, 0.87, 38.49], [-6.82, 2.78, 37.1], [-5.48, 0.87, 35.78], [-6.82, 2.77, 34.42], [-5.49, 0.87, 33.01], [-6.8, 2.81, 31.61], [-5.51, 0.87, 30.38], [-0.12, 4.68, 41.1], [-1.46, 6.59, 39.89], [-0.13, 4.68, 38.49], [-1.46, 6.59, 37.1], [-0.13, 4.68, 35.78], [-1.46, 6.59, 34.42], [-0.13, 4.69, 33.01], [-1.48, 6.58, 31.62], [-0.12, 4.69, 30.36], [-0.12, 0.87, 41.1], [-1.46, 2.78, 39.89], [-0.13, 0.87, 38.49], [-1.46, 2.78, 37.1], [-0.13, 0.87, 35.78], [-1.46, 2.78, 34.42], [-0.12, 0.86, 33.0], [-1.46, 2.83, 31.65], [-0.13, 0.87, 30.41], [-2.8, 4.68, 41.1], [-4.14, 6.59, 39.89], [-2.8, 4.68, 38.49], [-4.14, 6.59, 37.1], [-2.8, 4.68, 35.78], [-4.14, 6.59, 34.43], [-2.8, 4.7, 33.02], [-4.13, 6.63, 31.68], [-2.82, 4.66, 30.4], [-2.8, 0.87, 41.1], [-4.14, 2.78, 39.89], [-2.8, 0.87, 38.49], [-4.14, 2.78, 37.1], [-2.8, 0.87, 35.78], [-4.14, 2.77, 34.42], [-2.79, 0.88, 33.0], [-4.16, 2.73, 31.66], [-2.77, 0.89, 30.36]], "relaxed_positions_A": [[-4.03, 5.86, 6.9], [-4.03, 4.32, 8.02], [-2.02, 6.59, 9.14], [-2.02, 4.39, 10.68], [-4.02, 6.68, 11.83], [-4.01, 5.16, 12.98], [-2.01, 6.72, 14.38], [-2.01, 5.1, 15.39], [-4.01, 7.28, 16.4], [-4.01, 5.03, 17.79], [-2.01, 7.21, 18.8], [-2.01, 5.58, 19.81], [-4.01, 7.14, 21.2], [-3.99, 5.55, 22.26], [-3.97, 3.98, 23.32], [-2.18, 5.64, 26.19], [-5.9, 3.13, 26.98], [-3.83, 4.83, 28.53], [-2.02, 2.05, 6.9], [-2.02, 0.51, 8.02], [-0.01, 2.77, 9.14], [-0.01, 0.58, 10.68], [-2.01, 2.87, 11.83], [-2.01, 1.35, 12.98], [0.0, 2.91, 14.38], [0.0, 1.28, 15.39], [-2.01, 3.47, 16.4], [-2.01, 1.21, 17.79], [0.0, 3.4, 18.8], [-8.03, 1.77, 19.81], [-2.01, 3.33, 21.2], [-2.02, 1.72, 22.25], [-2.01, 0.11, 23.25], [-0.83, 2.2, 25.29], [-4.34, 7.68, 25.66], [-2.9, 1.38, 28.39], [-0.02, 5.86, 6.9], [-0.02, 4.32, 8.02], [-6.03, 6.59, 9.14], [-6.03, 4.39, 10.68], [-0.01, 6.68, 11.83], [-8.03, 5.16, 12.98], [-6.02, 6.72, 14.38], [-6.02, 5.1, 15.39], [-8.03, 7.28, 16.4], [0.0, 5.03, 17.79], [-6.02, 7.21, 18.8], [-6.02, 5.58, 19.81], [0.0, 7.14, 21.2], [-8.0, 5.53, 22.21], [-7.97, 3.92, 23.21], [-5.11, 6.03, 26.15], [-1.53, 3.9, 25.76], [-0.18, 4.83, 28.31], [-6.04, 2.05, 6.9], [-6.04, 0.51, 8.02], [-4.03, 2.77, 9.14], [-4.02, 0.58, 10.68], [-6.03, 2.87, 11.83], [-6.02, 1.35, 12.98], [-4.01, 2.91, 14.38], [-4.01, 1.28, 15.39], [-6.02, 3.47, 16.4], [-6.02, 1.21, 17.79], [-4.01, 3.4, 18.8], [-4.01, 1.77, 19.81], [-6.02, 3.33, 21.2], [-6.05, 1.73, 22.22], [-6.1, 0.12, 23.23], [-3.64, 1.74, 25.07], [-0.25, 0.3, 27.66], [-5.43, 0.17, 28.47], [-5.5, 4.67, 40.96], [-6.84, 6.58, 39.75], [-5.5, 4.67, 38.35], [-6.84, 6.58, 36.96], [-5.5, 4.67, 35.64], [-6.84, 6.58, 34.27], [-5.5, 4.67, 32.87], [-6.84, 6.56, 31.51], [-5.47, 4.66, 30.26], [-5.5, 0.86, 40.96], [-6.84, 2.76, 39.75], [-5.5, 0.86, 38.35], [-6.84, 2.76, 36.96], [-5.5, 0.86, 35.64], [-6.84, 2.76, 34.26], [-5.51, 0.85, 32.87], [-6.84, 2.77, 31.48], [-5.52, 0.87, 30.24], [-0.15, 4.67, 40.96], [-1.48, 6.58, 39.75], [-0.15, 4.67, 38.35], [-1.49, 6.58, 36.96], [-0.15, 4.67, 35.64], [-1.49, 6.58, 34.27], [-0.15, 4.67, 32.86], [-1.49, 6.56, 31.5], [-0.15, 4.66, 30.22], [-0.15, 0.86, 40.96], [-1.48, 2.76, 39.75], [-0.15, 0.86, 38.35], [-1.49, 2.76, 36.96], [-0.15, 0.86, 35.64], [-1.49, 2.76, 34.26], [-0.15, 0.85, 32.85], [-1.49, 2.79, 31.5], [-0.15, 0.86, 30.25], [-2.82, 4.67, 40.96], [-4.16, 6.58, 39.75], [-2.83, 4.67, 38.35], [-4.16, 6.58, 36.96], [-2.83, 4.67, 35.64], [-4.17, 6.58, 34.27], [-2.84, 4.68, 32.89], [-4.16, 6.6, 31.53], [-2.86, 4.67, 30.25], [-2.82, 0.86, 40.96], [-4.16, 2.76, 39.75], [-2.83, 0.86, 38.35], [-4.16, 2.76, 36.96], [-2.83, 0.86, 35.64], [-4.16, 2.76, 34.27], [-2.81, 0.86, 32.87], [-4.17, 2.73, 31.53], [-2.82, 0.86, 30.24]], "largest_force_eV_per_A": 0.045}, "notes_on_the_results": {"warnings": ["The joined cell has rearranged, moving an atom of F in KrF₂ by 2.8 Å, and another search could end elsewhere.", "The crystals have begun to react or mix, and the values include that. These atoms have lost at least half of their shortest bonds to their own crystal, and are bonded to the other: 4 F of KrF₂ (from Kr to Ir) and 1 Kr of KrF₂ (from F to Ir).", "KrF₂ relaxed to a volume 8% under that of the measured structure from which it started."]}, "run_times": ["structure search with the learned potential PET-MAD and D3 (126 atoms): 514 s on 16 vCPUs (AMD EPYC).", "r²SCAN+rVV10 potentials and edges of a bulk crystal in our DFT code (3 atoms): 4 s on 16 vCPUs (AMD EPYC).", "HSE06 band edges of a bulk crystal in our DFT code (3 atoms): 5 s on 16 vCPUs (AMD EPYC).", "r²SCAN+rVV10 relaxation of a slab in our DFT code, 3 runs (54 to 126 atoms): 57 to 621 s each on 16 vCPUs (Intel Xeon).", "r²SCAN+rVV10 single point of a slab in our DFT code, 3 runs (54 to 126 atoms): 49 to 341 s each on 16 vCPUs (Intel Xeon)."]}